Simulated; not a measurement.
{"formula": "CsMoO3(IO3)", "space_group": "Pna2_1", "property": "second-order optical susceptibility", "method": {"name": "r²SCAN perturbation theory to third order, for the electrons at low frequency with the ions held", "program": "The DFT code, with our own scripts for the figures over directions", "known_error": "In our tests on 17 crystals with gaps over 1.5 eV in r²SCAN, a main entry was typically 15% from the one measured with infrared light and at worst 3 times it, in NaNO₂, and small entries were far rougher."}, "notes": ["The response has local fields but no excitons, and keeps r²SCAN's own gap, which is about 2.9 eV on its k-mesh, though a mesh can miss the band edges.", "d is half of χ⁽²⁾, in Voigt's notation with x, y and z along a, b and c. Symmetry, and Kleinman's at low frequency, gives the entries that aren't listed, and all change sign in the inverted crystal.", "A powder's d is Kurtz and Perry's root mean square over orientations, which ignores phase matching. The largest d is a size, without its sign.", "Miller's ratio is the powder's d over the cube of the mean linear susceptibility.", "The values leave out spin–orbit coupling.", "The remaining notes are on the crystal's structure and ground state.", "The gap in r²SCAN is typically 20 to 30% too narrow, by our tests."], "structure": {"cell": {"a": 7.926, "b": 10.492, "c": 7.44}, "sites": [["Cs", "4a", 0.0151, 0.1225, 0], ["Mo", "4a", 0.0063, 0.4718, 0.2302], ["I", "4a", 0.2255, 0.7393, 0.0571], ["O", "4a", 0.0569, 0.51, 0.9683], ["O", "4a", 0.0727, 0.1582, 0.5457], ["O", "4a", 0.1385, 0.6425, 0.671], ["O", "4a", 0.1399, 0.6546, 0.2544], ["O", "4a", 0.1896, 0.3862, 0.2619], ["O", "4a", 0.2165, 0.3835, 0.6767]], "relaxed_in": "r²SCAN", "starting_structure": "a measured one from the Crystallography Open Database"}, "values": {"powder_d_pm_per_V": 6.93, "largest_d_with_pump_and_harmonic_polarised_alike_pm_per_V": 12.7, "light_polarised_for_that_d": "along c", "d_pm_per_V": {"d33": -12.7, "d32": -4.32, "d31": -1.48}, "refractive_indices_for_light_polarised": {"along a": 1.956, "along b": 1.892, "along c": 1.982}, "miller_ratio_pm_per_V": 0.323}, "ground_state": {"method": "r²SCAN", "program": "dft", "energy_above_hull_meV_per_atom": 0, "magnetic_order": "none"}, "run_times": {"this_property": ["r²SCAN DFPT Raman tensors and χ⁽²⁾ with their ground state (36 atoms, 3×3×3 k-mesh, further k-points of its own for the field's response): 11 min on 16 vCPUs (Intel Xeon)."]}}